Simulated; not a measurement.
{"formula": "PuNiAsN", "space_group": "P4/nmm", "property": "magnetic ground state among collinear orders", "method": {"name": "r²SCAN", "program": "dft", "known_error": "On compounds of Ce, Yb and the actinides in our tests, it told rightly whether a magnet has a net moment or is an antiferromagnet in 29 of 41, and gave moments to 30 of 43 that have no magnetic order."}, "notes": ["The moments are spins alone, and a site's is that within a sphere whose radius is about 0.4 of its atom's shortest bond.", "The values with spin–orbit coupling rest on a further run, with no atom moved and the spins started along c. All the others leave it out. A small change in an actinide's spin doesn't show that the coupling matters little.", "A partly filled 5f shell has several states in r²SCAN, and a calculation can end in one that is up to 0.1 eV per atom above the lowest, with another gap and another ranking of the magnetic orders. In our tests, r²SCAN's volumes for metals with moments on plutonium ran from 6% too small to 10% too large.", "The moments on plutonium are the spins alone, without the orbital moment, which opposes the spin and is usually as large or larger. The real moments on plutonium, and their order, may be quite different, and in many such metals they vanish.", "The fillings of the 5f orbitals in these states weren't compared, so some of the difference between them may not be a coupling of the spins.", "DFT can miss strong correlation in the 5f bands of plutonium, so the real states at the Fermi level may be quite different.", "r²SCAN can give a metal moments that are too large, or that the real one lacks, and can choose the wrong order."], "caution": "Some of these results are doubtful; see the notes after them.", "structure": {"origin_choice": 2, "cell": {"a": 3.944, "c": 7.907}, "sites": [["Pu", "2c", 0.25, 0.25, 0.3632], ["Ni", "2a", 0.75, 0.25, 0], ["As", "2c", 0.25, 0.25, 0.8448], ["N", "2b", 0.75, 0.25, 0.5]], "relaxed_in": "r²SCAN", "starting_structure": "a calculated one from the Alexandria database"}, "values": {"magnetic_order": "antiferromagnetic", "kind_of_order_is_decided_in_this_method": true, "net_moment_μB_per_formula_unit": 0.0, "site_moments_μB": {"Pu": [3.79, -3.79], "As": [0.04, -0.04], "N": [0.34, -0.34]}, "with_spin_orbit": {"sizes_of_spin_moments_μB": {"Pu": 3.56, "N": 0.3}}, "without_it_on_the_same_k_points": {"sizes_of_spin_moments_μB": {"Pu": 3.79, "N": 0.34}}, "list_of_orders": [{"order": "the ground state's order (spins opposed in none of the Pu–Pu pairs at 3.53 Å, none at 3.94 Å and all at 6.38 Å)", "energy_meV_per_magnetic_atom": -32}, {"order": "parallel spins", "energy_meV_per_magnetic_atom": 0}, {"order": "spins opposed in half of the Pu–Pu pairs at 3.53 Å, half at 3.94 Å and half at 6.38 Å", "energy_meV_per_magnetic_atom": 124}, {"order": "spins opposed in half of the Pu–Pu pairs at 3.53 Å, all at 3.94 Å and half at 6.38 Å", "energy_meV_per_magnetic_atom": 251}, {"order": "spins opposed in all of the Pu–Pu pairs at 3.53 Å, none at 3.94 Å and all at 6.38 Å", "energy_meV_per_magnetic_atom": 323}]}, "ground_state": {"method": "r²SCAN", "program": "dft", "energy_above_hull_meV_per_atom": 0}, "notes_on_the_results": {"notes": ["By their coarse meshes of k-points, the list's energies can be several meV off.", "Spins are parallel out to 5.58 Å, and opposed in all of the Pu–Pu pairs at 6.38 Å and in none at 6.60 Å. The spins form (001) layers 2.2 to 5.7 Å apart, two up and two down.", "This is the lowest state found from six collinear starts. The list's distances and energies, per Pu, are from rougher runs with fewer k-points, on the structure relaxed from parallel spins. With the full k-points, and relaxed only where that promised a gain, this state lies 33 meV per Pu below parallel spins. Relaxing this order promised next to no gain, so its structure is the one to which the parallel start relaxed. The list leaves out further states, from +350 up.", "Spin–orbit coupling takes the ground state's density of states at the Fermi level from 0.62 to 0.86 per eV per atom. So large a change may come from a sharp peak, and is then unreliable."]}}